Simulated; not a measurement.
{"material": "amorphous Al₀.₅Hf₀.₅O₁.₀₇N₀.₄₆ on 4H-SiC", "family": "amorphous insulators on GaN and silicon carbide", "design": {"channel": "4H-SiC", "host": "Hf", "guest": "Al", "share": 0.5, "nitrogen": 0.3}, "what": "band alignment of amorphous Al₀.₅Hf₀.₅O₁.₀₇N₀.₄₆ on 4H-SiC(0001)", "method": "The line-up is the mean of 10 stacks in r²SCAN, and the insulator's edges are the median of 6 vibrating cells in dielectric-dependent PBE0. All were quenched with the learned potential PET-MAD. The channel's edges are HSE06's, with spin–orbit coupling. The code is our DFT code, but for the channel's lattice and spin–orbit shift and the permittivity, which are VASP's. The interfaces are abrupt, with no interlayer. A stack has a gap if r²SCAN gives it over 0.3 eV at its one k-point. The others are averaged in, and the barriers are unsound if they are the majority. The optical permittivity is from r²SCAN in VASP.", "check_against_measurements": {"summary": "Barriers for holes were compared with 18 photoemission values from three groups, mostly of simple oxides on GaN. A change of insulator within one group's values was 0.63 eV off, against 1.03 eV for predicting no change, but among the metal oxides alone it was hardly better than predicting no change. Barriers for electrons failed the same check (1.6 eV off, no better than no change), and oxynitrides, the interface's own dipole and the other properties are unchecked.", "properties": {"barrier for holes": {"bar": "missed, with an error in a change of 0.63 eV, where 0.5 was allowed and predicting no change gives 1.03", "least_change_taken_as_resolved": "0.65 eV"}}, "failed": {"barrier for electrons": "an error in a change of 1.63 eV, against a bar of 0.50 and 1.60 for predicting no change"}}, "known_limit": "Against 12 measured cases on GaN and SiC, ten of this method's conduction edges were within about 0.8 eV, as often high as low. MgO's was about 3 eV too low, and that of an oxide of Al and Ti 1.5 eV too high. So a change in the barrier for electrons between insulators was no better than predicting none.", "caveats": ["By our own rule, a cell is partly crystallised if its cations' strongest Bragg peak is over half a perfect crystal's. Glassy ones have 0.15 to 0.4 of it, and some lie between.", "The hybrid's gaps of these glasses can miss those of real films by about 2 eV either way. Silica's is 9.9 eV against a measured 8.9 (Afanas'ev and Stesmans, 2000), and MgO's barriers on GaN are 2.3 eV for holes and 0.1 for electrons, against a measured 1.2 and 2.8 (Supardan and colleagues, 2019)."], "against_photoemission": "This very pair wasn't compared. In the check's Al₂Hf₂O₇ on 4H-SiC, the insulator's conduction edge over the channel's valence edge is 0.24 eV below one group's measured value, and the barrier for holes is 1.01 eV above one group's measured value. Nitrogen moves the valence edge, and this design may miss by another amount.", "percent_of_stacks_with_a_gap": 100.0, "channel_gap_ev": 3.137, "values": {"electron_barrier_ev": 0.651, "hole_barrier_ev": 0.986, "insulator_gap_ev": 4.774, "density_g_cm3": 6.771, "optical_permittivity": 4.158}, "standard_errors_of_sampling": {"electron_barrier_ev": 0.09, "hole_barrier_ev": 0.079, "insulator_gap_ev": 0.045, "density_g_cm3": 0.062, "optical_permittivity": 0.05}, "partly_crystallised_but_counted_with_the_rest": {"stacks": "0 of 10", "cells_of_the_glass": "0 of 6"}, "definitions": "The barrier for holes is the channel's valence edge less the insulator's, and that for electrons is the insulator's conduction edge less the channel's. By our own rule, the glass's valence edge passes over one filled level for every 20 anions, which in oxides usually puts it 0.2 to 0.7 eV under the highest, and with nitrogen can put it further. Its conduction edge passes over up to as many empty levels that are spread over fewer than ten atoms.", "run_times": ["r²SCAN and HSE06 on the channel's crystal in our DFT code (8 atoms): 8 s on 16 vCPUs (Intel Xeon).", "melt, quench and vibrations of the glass with PET-MAD, 6 runs (111 atoms): 2,237 to 5,123 s each on 4 vCPUs (AMD EPYC).", "r²SCAN relaxation of the glass in our DFT code, 6 runs (111 atoms): 168 to 415 s each on 16 vCPUs (AMD EPYC, Intel Xeon).", "levels of the glass in our DFT code, once with HSE06 and twice with dielectric-dependent PBE0, 6 runs (111 atoms): 306 to 1,129 s each on 16 vCPUs (AMD EPYC, Intel Xeon).", "melt and quench of the insulator on the channel with PET-MAD, 10 runs (284 atoms): 829 to 1,702 s each on 16 vCPUs (AMD EPYC, Intel Xeon).", "r²SCAN relaxation of the stack in our DFT code, 10 runs (380 atoms): 217 to 517 s each on 16 vCPUs (Intel Xeon)."]}